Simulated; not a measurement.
{"film": "amorphous InGaZnO₄ of low density (5.24 g/cm³)", "defect": "one added O", "series": "Added O atoms in amorphous InGaZnO₄ of low density (5.24 g/cm³), from site to site", "method": "Plane-wave PAW DFT in our DFT code, at the one k-point (¼, ¼, ¼) and at the film's own fixed lattice. r²SCAN found the structures, with the middle of a smooth cutoff at 330 eV in the searches and then at 540 eV. HSE06, DD-PBE0 and HISS are single points at those structures, at 510 eV. DD-PBE0 has 1/ε∞ = 0.307 of exact exchange, by the film's calculated ε∞, and HISS is a double range-separated hybrid. An even number of electrons was relaxed without spin, and then tested for a lower magnetic state in r²SCAN, but in the hybrids only at a peroxide's saddles with a narrow gap. \"HSE06, relaxed\" is no single point, but has each structure converged again in HSE06. At each charge DFT relaxed starting structures about the site. Where a first round of those gave a form of the wanted sort, with an even number of electrons, a learned potential proposed more. The lowest form of that sort was taken, which needn't be the lowest in the cell. Where hops were searched, it then settled, step by step, into any lower minimum that it reaches with its charge kept, either over less than 0.2 eV or, if that minimum is no hop away, by a way no higher than its lowest hop. The film wasn't annealed about it. At −2 the added O is an oxide ion like the rest, and is taken to be the one that is left over when all O are matched to the perfect film's sites by the least movement. At 0 two O are bonded, as a peroxide. The first starts lay within about 3.5 Å of the chosen O, and were followed wherever they relaxed to. The charge −1, which has one hole within 4.2 Å of the added O, was searched from their forms. A single hole counts as trapped if two atoms have at least 0.45 of its spin in r²SCAN, by Hirshfeld's moments. r²SCAN tends to spread a hole, and to distort the film too little about it. It may find none where a hybrid would, and the hybrids' single points may bind one too weakly. That, or a missed form, would make the correlation energy U too low. So a hole was also relaxed in HSE06 directly, with the metals pushed back from one O near the defect, and the spin set there. It began from r²SCAN's lowest minimum, or from the form with no hole, and r²SCAN's starts may include its result. In \"HSE06, relaxed\", levels and comparisons between sites take the lower of the two forms, unless that hole went over 4.2 Å away. Where it's over 0.1 eV the lower, those comparisons leave out the other methods' values that involve this charge, as a film's means always do. They leave out those values in every method where HSE06's hole didn't stay at the defect, and r²SCAN's lies over 0.2 eV above one that spread or went elsewhere. A formation energy has the Fermi level at the same method's conduction edge, counts O from ½O₂ at rest, and has Kumagai and Oba's correction for a charge's images. A level (q/q′) is the Fermi level at which those charges' lowest forms tie. Unless they say otherwise, levels are counted from the same method's conduction edge in the perfect cell, with its atoms at rest, so a positive one is in the band. The valence edge is that cell's highest filled level, and a level under it means that the holes would rather be in the band. Two charges' forms may lie at different places, and what is calculated from both then includes the energy of that move. The edges are from a 2×2×2 mesh through Γ. Electrons that spread over more than a quarter of the atoms are the band's, and give no value. Atoms' charges and spins, lengths and harmonic wavenumbers are r²SCAN's, the last with all but the defect's own atoms held. A free energy adds the ideal gases, those atoms' modes and an O₂'s spin states, less the chosen O's three modes for each O of the film that those atoms include or replace, and no other change in the film's vibrations or edges. To see whether the glass itself had relaxed, each of r²SCAN's forms was undone and relaxed, which can miss a gain. A form one hop away wasn't, and may include one. It's the end of a hop that was recorded, and others may end lower. In, Ga and Zn count as bonded to O, F or N within 2.65, 2.35 and 2.5 Å, and to Cl within 0.35 more. Two anions are bonded within 2.1 Å, or 2.3 with Cl. A metal's count of O leaves out an added O₂. Its bond to O is broken or made if it passes that length by 0.15 Å on both sides. Coordinates are in Å from the middle of the defect's anions, or from the O that has most of a lone hole, as are a form's distances to the chosen site and to other forms. The film's change leaves out any atom that is added or taken out, with its bonds.", "film's_making": "The film is modelled by 8 cubic, periodic and stoichiometric cells of 168 atoms, with no surface and no hydrogen of their own. A learned potential cooled each from a melt, at 10 K/ps from 1,900 to 700 K, in a swollen box that it then released, which left it less dense, with wider voids. r²SCAN relaxed the cells to zero pressure, though a cube keeps a shear stress of about 1 GPa, and aged them: it put a vacancy (neutral, and +2) or a proton at each O, or a hydride beside each metal atom, relaxed, undid that and relaxed again, and kept any form that was over 0.04 eV lower with no O–O or metal–metal bond. A wider search can still find lower ones. A sputtered or ALD film isn't made so, and its structure may differ.", "known_errors": "At 30 sites of ten such defects in three compositions, r²SCAN's search was repeated with up to twice the starts and other random shakes. Of their 55 forms, 51 kept their energy within 0.05 eV. The other four differed by 0.3 to 0.5 eV (20 to 35% of r²SCAN's mean gap), two each way, so a search can miss a lower form. In cells four times as large, relaxed again in r²SCAN at the lower cutoff and with no new search, 55 formation energies moved by 0.13 eV, and 39 levels by 0.12 (root mean squares; both about 9% of that gap). Those of charged added O, of two holes and of two trapped electrons moved by up to 0.5. At the same structures, 16 r²SCAN levels differed in VASP by 0.04 eV, and 47 formation energies by 0.08 (root mean squares; 3 and 6% of that gap). From each method's conduction edge, 27 two-electron levels of added O, and of N, F or Cl in an O's place, lay on average 0.60 eV higher in r²SCAN than in the RPA with G₀W₀'s edge, and 0.42 higher in HSE06 (20 and 14% of G₀W₀'s gap). DD-PBE0's and HISS's differed from the RPA's by 2 and 4% of it (root mean squares).", "lab_check": "No energy or level of this defect in an amorphous film was compared with a measurement, so those and their trends with composition are unchecked. We found no sound measured energy of a peroxide of In, Ga or Zn. In crystals, the enthalpies of making Li₂O₂, SrO₂ and BaO₂ from their metals' oxides and O₂ were compared with measured ones, at 298 K and with r²SCAN's harmonic modes. HSE06's were too high by 0.29 eV for each added O (a root mean square; 49% of their size), which misses our bar of 0.2 eV, DD-PBE0's by 49%, HISS's by 41% and r²SCAN's by 27%. HSE06's changes between metals were off by 17% of the measured changes, within our bar of 50%. HSE06's gap of amorphous InGaZnO₄ is 21% under measured ones, and DD-PBE0's and HISS's are 8 to 9% over.", "cell": {"atoms": "In24 Ga24 Zn24 O96", "side_Å": 13.19, "film's_density_g/cm³": 5.24}, "site": "cell 5, site 151, an O that was chosen at random, apart from its cell's others", "cell's_gap_eV": {"r²SCAN": 1.35, "HSE06": 2.49, "DD-PBE0": 3.74, "HISS": 3.38, "HSE06, relaxed": 2.54}, "calculated_static_permittivity_in_the_correction": 10.0, "charges": [{"charge": "0", "starting_structures": "51", "it_is": "a peroxide ion", "bonds": ["O–O at 1.477 Å"], "its_anions": [{"atom": "O", "its_metals_(and_how_many_O_each_has)": "Ga at 1.99 Å (5 O), In at 2.21 Å (6 O)", "Bader_charge_e": -0.72}, {"atom": "O", "its_metals_(and_how_many_O_each_has)": "Zn at 2.07 Å (4 O), In at 2.25 Å (6 O), Zn at 2.29 Å (5 O)", "Bader_charge_e": -0.74}], "from_the_chosen_site_Å": 3.01, "film's_change": {"furthest_move": "O by 0.73 Å", "move_over_0.5_Å": "1 O", "bonds_broken": "1 In–O and 1 Ga–O", "bonds_made": "1 Zn–O"}, "atoms_within_3.5_Å_xyz": "O -0.10 -0.44 -0.58; O 0.10 0.44 0.58; Ga 0.71 -2.22 -0.18; In 2.20 0.98 0.01; Zn -1.76 0.99 1.31; In -0.41 0.95 -2.28; Zn -0.11 -0.88 2.44; O -0.67 -2.33 1.23; O 2.41 -1.31 0.25; O 1.47 1.65 -1.85; O -2.92 -0.38 0.61; O -1.94 2.17 -1.38; O 0.17 -2.65 -1.90; O -0.77 0.83 3.10; O 2.16 1.54 2.04; O -1.97 -0.43 -2.69", "its_own_atoms'_wavenumbers_cm⁻¹": [893, 510, 404, 292, 262, 259], "formation_energy_eV": {"r²SCAN": 0.63, "HSE06": 0.81, "DD-PBE0": 0.78, "HISS": 0.72, "HSE06, relaxed": 0.8}, "to_add_for_a_free_energy_eV": {"against": "0.2 bar of O₂"}}, {"charge": "−1", "starting_structures": "18, of which 16 spread the hole over many atoms", "its_anions": [{"atom": "O", "its_metals_(and_how_many_O_each_has)": "Zn at 1.92 Å (4 O), Ga at 2.19 Å (5 O), In at 2.27 Å (6 O)", "Bader_charge_e": -0.88, "spin": 0.68}], "atoms_with_at_least_0.1_of_the_hole's_spin": [{"atom": "O", "its_metals_(and_how_many_O_each_has)": "Zn at 1.92 Å (4 O), Ga at 2.19 Å (5 O), In at 2.27 Å (6 O)", "Bader_charge_e": -0.88, "spin": 0.68, "is_the_defect's_own_atom": true}, {"atom": "O", "its_metals_(and_how_many_O_each_has)": "Ga at 1.83 Å (4 O), In at 2.09 Å (6 O), In at 2.22 Å (5 O)", "Bader_charge_e": -1.23, "spin": 0.14, "from_the_first_Å": 2.53, "is_the_defect's_own_atom": false}], "from_the_chosen_site_Å": 5.91, "film's_change": {"furthest_move": "O by 1.22 Å", "move_over_0.5_Å": "3 O and 1 In", "bonds_broken": "2 In–O, 1 Ga–O and 2 Zn–O", "bonds_made": "3 In–O and 1 Zn–O"}, "atoms_within_3.5_Å_xyz": "O 0.00 0.00 0.00; Zn -0.67 -1.80 0.05; Ga 2.19 -0.06 -0.13; In -1.97 0.97 0.58; O -0.98 0.34 2.31; O 1.94 -1.63 -1.07; O 2.24 -0.10 1.71; Ga 0.79 0.17 2.78; O 2.30 1.64 -0.85; O -2.74 -1.36 0.38; O -2.90 1.22 -1.20; O -1.33 -2.74 -1.54; O -0.69 -2.91 1.66", "formation_energy_eV": {"r²SCAN": 0.2, "HSE06": 0.48, "DD-PBE0": -0.04, "HISS": 0.03, "HSE06, relaxed": 0.41}, "of_which_the_images'_correction_in_r²SCAN_eV": 0.07, "the_hole_as_it_relaxed_in_HSE06_directly,_with_that_method's_lengths_and_spins": {"its_anions": [{"atom": "O", "its_metals_(and_how_many_O_each_has)": "Zn at 1.94 Å (4 O), In at 2.26 Å (6 O)", "spin": 0.83}], "atoms_with_at_least_0.1_of_the_hole's_spin": [{"atom": "O", "its_metals_(and_how_many_O_each_has)": "Zn at 1.94 Å (4 O), In at 2.26 Å (6 O)", "spin": 0.83, "is_the_defect's_own_atom": true}, {"atom": "O", "its_metals_(and_how_many_O_each_has)": "Ga at 1.83 Å (4 O), In at 2.08 Å (6 O), In at 2.21 Å (5 O)", "spin": 0.1, "from_the_first_Å": 2.52, "is_the_defect's_own_atom": false}], "from_the_chosen_site_Å": 5.85, "from_the_other_charges'_forms_Å": {"0": 6.8, "−2": 0.2}, "film's_change": {"furthest_move": "O by 1.21 Å", "move_over_0.5_Å": "4 O and 1 In", "bonds_broken": "2 In–O, 1 Ga–O and 2 Zn–O", "bonds_made": "3 In–O and 1 Zn–O"}, "formation_energy_eV": {"HSE06, relaxed": 0.41}}}, {"charge": "−2", "starting_structures": "57", "it_is": "an oxide ion", "its_anions": [{"atom": "O", "its_metals_(and_how_many_O_each_has)": "Ga at 1.84 Å (4 O), Zn at 1.90 Å (4 O), In at 2.15 Å (5 O)", "Bader_charge_e": -1.3}], "from_the_chosen_site_Å": 5.81, "film's_change": {"furthest_move": "O by 1.32 Å", "move_over_0.5_Å": "6 O, 2 Ga and 1 In", "bonds_broken": "2 In–O, 3 Ga–O and 2 Zn–O", "bonds_made": "6 In–O, 1 Ga–O and 2 Zn–O"}, "atoms_within_3.5_Å_xyz": "O 0.00 0.00 0.00; Ga 1.84 0.08 0.02; Zn -0.74 -1.72 0.31; In -1.68 1.10 0.79; O -0.78 0.58 2.62; O 2.27 -1.47 -0.89; O 2.36 1.73 -0.64; O 2.38 0.07 1.81; O -2.73 -1.40 0.70; Ga 0.99 0.31 2.99; O -2.73 1.30 -0.94; O -1.37 -2.81 -1.21; Zn 1.47 -1.52 -2.62; O -0.58 -2.84 1.94", "its_own_atoms'_wavenumbers_cm⁻¹": [648, 471, 267], "formation_energy_eV": {"r²SCAN": -1.4, "HSE06": -1.5, "DD-PBE0": -2.54, "HISS": -2.28, "HSE06, relaxed": -1.6}, "of_which_the_images'_correction_in_r²SCAN_eV": 0.33, "to_add_for_a_free_energy_eV": {"against": "0.2 bar of O₂"}}], "between_the_charges'_forms_in_r²SCAN_Å": {"0 and −1": 6.8, "0 and −2": 6.8, "−1 and −2": 0.3}, "levels_from_the_conduction_edge_eV": {"(0/−2)": {"r²SCAN": -1.01, "HSE06": -1.16, "DD-PBE0": -1.66, "HISS": -1.5, "HSE06, relaxed": -1.2}, "(0/−1)": {"r²SCAN": -0.43, "HSE06": -0.33, "DD-PBE0": -0.82, "HISS": -0.69, "HSE06, relaxed": -0.39}, "(−1/−2)": {"r²SCAN": -1.6, "HSE06": -1.98, "DD-PBE0": -2.49, "HISS": -2.31, "HSE06, relaxed": -2.01}}, "those_levels_over_the_valence_edge_eV": {"(0/−2)": {"r²SCAN": 0.34, "HSE06": 1.33, "DD-PBE0": 2.08, "HISS": 1.88, "HSE06, relaxed": 1.34}, "(0/−1)": {"r²SCAN": 0.92, "HSE06": 2.16, "DD-PBE0": 2.91, "HISS": 2.69, "HSE06, relaxed": 2.15}, "(−1/−2)": {"r²SCAN": -0.25, "HSE06": 0.5, "DD-PBE0": 1.24, "HISS": 1.07, "HSE06, relaxed": 0.53}}, "correlation_energy_U,_the_second_electron's_level_less_the_first's_eV": {"r²SCAN": -1.17, "HSE06": -1.66, "DD-PBE0": -1.67, "HISS": -1.63, "HSE06, relaxed": -1.62}, "stablest_of_these_charges_at_the_conduction_edge,_before_any_hop": {"r²SCAN": "−2", "HSE06": "−2", "DD-PBE0": "−2", "HISS": "−2", "HSE06, relaxed": "−2"}, "those_methods_agree_on_it": true, "notes": ["At charge −2, this is the form into which it settled while its hops were searched, 0.04 eV under the first search's lowest in r²SCAN.", "At charge −2, the film doesn't go back once the defect is undone, but in r²SCAN stays 0.54 eV over where it began.", "At charge −1, r²SCAN's search also reached a form that is 0.38 eV lower, but isn't counted, as it spreads its hole over many atoms.", "In r²SCAN the level (−1/−2) is under the valence edge, so that charge's holes would rather be in the band."], "note_on_the_runs": "A run of rough relaxations has up to four, with the time of all and the steps of the longest.", "run_times": ["rough r²SCAN relaxations of a search, in our DFT code, 55 runs (168 to 169 atoms): 80 to 1,710 s each on 4 vCPUs (AMD EPYC, Intel Xeon).", "relaxations with a learned potential, and not DFT, 2 runs (169 atoms): 6 s each on one shared H100.", "r²SCAN relaxation and single point, in our DFT code, 8 runs (168 to 169 atoms): 185 to 565 s each on 8 vCPUs (AMD EPYC, Intel Xeon).", "single points in HSE06, DD-PBE0, HISS, with the search for lower states, in our DFT code, 5 runs (169 atoms): 43 to 133 s each on one H100.", "HSE06 relaxation and single point, in our DFT code, 6 runs (169 atoms): 24 to 73 s each on one H100.", "r²SCAN force constants by finite differences, in our DFT code, 4 runs (168 to 169 atoms): 210 to 675 s each on 8 vCPUs (AMD EPYC, Intel Xeon).", "rough r²SCAN relaxations of a search, in our DFT code, 2 runs (168 to 169 atoms): 62 to 234 s each on 8 vCPUs (AMD EPYC, Intel Xeon).", "HSE06 relaxation and single point, in our DFT code (169 atoms): 3,771 s on 16 vCPUs (AMD EPYC 9755).", "the molecule O₂ in each method, in our DFT code (2 atoms): 46 s on one H200.", "single points in HSE06, DD-PBE0, HISS, with the search for lower states, in our DFT code (168 atoms): 46 s on one H200.", "HSE06 relaxation and single point, in our DFT code (168 atoms): 27 s on one H200.", "single points in r²SCAN, HSE06, DD-PBE0, HISS, with the search for lower states, in our DFT code (168 atoms): 127 s on one H200.", "single points in HSE06, with the search for lower states, in our DFT code (168 atoms): 38 s on one H200."]}